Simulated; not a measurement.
{"formula": "LiCdBO3", "space_group": "P-1", "property": "lattice thermal conductivity", "of": {"temperature_K": 300}, "method": {"name": "the phonons' Boltzmann equation with three-phonon, four-phonon and isotope scattering, and wave-like tunnelling between branches, on forces from r²SCAN", "program": "The DFT code, phono3py 4.13 and FourPhonon 1.3, with our own scripts for the force constants", "known_error": "In our test of r²SCAN near 300 K on 44 crystals that are bonded in three dimensions, it lay typically 13% above single crystals' measured values and 50% above polycrystals', and one in ten was off by a factor of 2."}, "notes": ["The conductivity is a mean over directions, for the perfect lattice as it is at 0 K, whether or not that survives to this temperature.", "The force constants were fitted to the forces in 142 randomly displaced supercells, with Born charges found by perturbation theory with r²SCAN.", "The strongest bonds set the cubic forces' share, which says little of a loosely held atom.", "The carriers' medians are weighted by the heat that each mode carries, and that of the free path needn't be the product of the other two. These medians follow whichever modes still carry the heat, so more scattering can raise them.", "Branches are counted from the lowest at each wavevector.", "The phonons' mesh has 729 wavevectors, and a listed mode's share of the heat is that of all its equivalent wavevectors together. The modes nearest Γ also stand for the longer waves that the mesh misses, so their shares, and those of the lowest frequencies, depend on the mesh.", "Tunnelling between branches is in the conductivity, and is left out of the shares of the heat and of the medians.", "Wavevectors q are in the reciprocal axes of the conventional cell.", "The remaining notes are on the crystal's structure and ground state.", "The gap in r²SCAN is typically 20 to 30% too narrow, by our tests."], "values": {"conductivity_W_per_m_K": 6.1, "conductivity_by_axis_W_per_m_K": {"a": 6.0, "b": 7.1, "c": 5.3}, "principal_conductivities_W_per_m_K": [4.4, 6.2, 7.7], "isotopically_pure_conductivity_W_per_m_K": 6.3, "conductivity_in_100_nm_grains_W_per_m_K": 3.3, "conductivity_by_axis_within_one_100_nm_grain_W_per_m_K": {"a": 3.3, "b": 3.9, "c": 2.9}, "frequency_below_which_heat_is_carried_in_100_nm_grains_cm-1": {"50%": 59, "90%": 236}, "percent_of_heat_by_the_lowest_three_branches_in_100_nm_grains": 75, "lattice_thermal_diffusivity_mm2_per_s": 2.4, "isochoric_heat_capacity_MJ_per_m3_K": 2.52, "heat_carriers": {"median_free_path_nm": 84, "median_speed_km_per_s": 2.8, "median_lifetime_ps": 27, "percent_of_heat_capacity_that_carries_half_the_heat": 0.38}, "frequency_below_which_heat_is_carried_cm-1": {"50%": 50, "90%": 99}, "percent_of_heat_by_frequency_cm-1": {"0 to 25": 13, "25 to 50": 37, "50 to 75": 32, "75 to 100": 8, "100 to 125": 2, "125 to 150": 1, "150 to 175": 1, "175 to 200": 1, "200 to 225": 0, "225 to 250": 1, "over 250": 5}, "percent_of_heat_by_branch": {"1": 28, "2": 35, "3": 24, "4": 3, "5": 2, "6": 1, "7 to 36": 7}, "modes_that_carry_the_most_heat": [{"branch": 2, "at": "q = (0, 0, 1/9)", "equivalent_wavevectors": 2, "frequency_cm-1": 18, "speed_km_per_s": 2.9, "lifetime_ps": 290, "percent_of_heat": 5.3}, {"branch": 3, "at": "q = (0, 1/9, 0)", "equivalent_wavevectors": 2, "frequency_cm-1": 55, "speed_km_per_s": 5.9, "lifetime_ps": 38, "percent_of_heat": 3.6}, {"branch": 3, "at": "q = (0, 1/9, −1/9)", "equivalent_wavevectors": 2, "frequency_cm-1": 53, "speed_km_per_s": 5.5, "lifetime_ps": 40, "percent_of_heat": 3.1}, {"branch": 3, "at": "q = (1/9, 1/9, 0)", "equivalent_wavevectors": 2, "frequency_cm-1": 46, "speed_km_per_s": 5.3, "lifetime_ps": 37, "percent_of_heat": 2.9}, {"branch": 2, "at": "q = (0, 1/9, 0)", "equivalent_wavevectors": 2, "frequency_cm-1": 28, "speed_km_per_s": 3.3, "lifetime_ps": 89, "percent_of_heat": 2.8}, {"branch": 3, "at": "q = (1/9, 0, 1/9)", "equivalent_wavevectors": 2, "frequency_cm-1": 52, "speed_km_per_s": 5.5, "lifetime_ps": 33, "percent_of_heat": 2.7}, {"branch": 3, "at": "q = (1/9, 0, 0)", "equivalent_wavevectors": 2, "frequency_cm-1": 49, "speed_km_per_s": 5.1, "lifetime_ps": 35, "percent_of_heat": 2.4}, {"branch": 1, "at": "q = (1/9, 1/9, 0)", "equivalent_wavevectors": 2, "frequency_cm-1": 21, "speed_km_per_s": 2.5, "lifetime_ps": 130, "percent_of_heat": 2.2}], "heat_capacity_weighted_anharmonic_linewidth_percent_of_frequency": 2.6, "cubic_forces_at_classical_thermal_displacements_percent_of_harmonic": 16, "four_phonon_percent_of_heat_carrying_phonons_scattering": 12, "tunnelling_percent_of_conductivity": 4}, "structure": {"cell": {"a": 5.2, "b": 5.248, "c": 6.106, "alpha": 89.5, "beta": 67.56, "gamma": 60.96}, "sites": [["Li", "2i", 0.0657, 0.3651, 0.1654], ["Cd", "2i", 0.3437, 0.7411, 0.2656], ["B", "2i", 0.3016, 0.933, 0.7675], ["O", "2i", 0.1303, 0.8558, 0.6821], ["O", "2i", 0.2234, 0.224, 0.8038], ["O", "2i", 0.4589, 0.2839, 0.1762]], "relaxed_in": "r²SCAN", "starting_structure": "a measured one from the Crystallography Open Database"}, "ground_state": {"method": "r²SCAN", "program": "dft", "energy_above_hull_meV_per_atom": 0, "magnetic_order": "none"}, "notes_on_the_results": {"notes": ["The direction of the lowest principal value lies 23° from the normal to a and b.", "The conductivity would be 13% higher without four-phonon scattering, and unchanged in the relaxation-time approximation.", "Our own correction for the longest sound waves, which phono3py's mesh samples poorly, gives 19% of the conductivity.", "The grains' walls are taken to scatter every phonon. The conductivity in grains includes 0.25 W/(m K) of tunnelling, which was calculated again with the walls' scattering added to the modes' widths. The values by axis within one grain include tunnelling.", "Tunnelling isn't calculated again for the mean values without four-phonon scattering and with one isotope of each element, but is held at 0.25 W/(m K).", "By the fitted force constants, the lowest optical mode at Γ is 72 cm⁻¹, with 84% of its kinetic energy on Cd and 12% on O; and the lowest mode of the waves that double the cell, at q = (0, 0, 1/2), is 41 cm⁻¹, moving the atoms mostly along b, with 66% of its kinetic energy on Cd and 24% on O. A mode can be low because its atoms are heavy, so these shares needn't show which atom is held most loosely.", "A separate calculation of its harmonic spectrum, by frozen waves, found no imaginary mode at its own wavevectors."]}, "run_times": {"this_property": ["Drawing of randomly displaced supercells: 2 s on 4 vCPUs (Intel Xeon).", "r²SCAN single point, 34 runs: from 7 s to 11 s (both of those: 60 atoms, 2×2×2 k-mesh) on 16 vCPUs (AMD EPYC), summing to 4.9 min.", "r²SCAN single point, 112 runs: from 8 s (36 atoms, 6 k-points) to 23 s (48 atoms, 2×2×2 k-mesh) on 4 vCPUs, summing to 30 min.", "r²SCAN DFPT permittivity and Born charges with their ground state (12 atoms, 80 k-points, further k-points of its own for the field's response): 16 s on 16 vCPUs (AMD EPYC).", "phono3py and FourPhonon, phonon Boltzmann transport with three-phonon scattering and randomly sampled four-phonon processes, after a fit of force constants to given forces (12 atoms, 729 three-phonon q-points): 13 min on 16 vCPUs (AMD EPYC).", "Together these used 6.8 vCPU-hours."]}}